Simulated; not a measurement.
{"formula": "ZnN2H4Te", "space_group": "P2_1", "property": "relaxed structure and formation energy", "method": {"name": "r²SCAN+rVV10", "program": "dft", "known_error": "On layered crystals in our tests, it missed measured formation enthalpies by 0.08 eV per atom and volumes by 1.9% on average. Its competing phases and elements may have used any of our builds. Put on one zero, their energies agreed within 0.13 meV per atom in nine of ten, but about one magnetic run in fifty ended in another state."}, "notes": ["The values with spin–orbit coupling rest on a further run, with no atom moved. All the others leave it out.", "The hull is built from a list of measured and predicted phases of these elements, in the same method. Most of those were relaxed by a learned potential and then loosely by DFT, which in a few left the potential's cell as it was.", "The formation energy leaves out zero-point energy, which matters with so much hydrogen, and in our tests those of compounds rich in N–H bonds lay 0.06 to 0.19 eV per atom below their measured enthalpies.", "A label such as N1 counts that element's sites, in the structure's order.", "Our list of phases has no other structure of this formula, so none was compared.", "The gap in r²SCAN+rVV10 is typically 20 to 30% too narrow, by our tests."], "caution": "Some of these results are doubtful; see the notes after them.", "values": {"formation_energy_eV_per_atom": -0.247, "energy_above_hull_meV_per_atom": 134, "cohesive_energy_eV_per_atom": 3.14, "band_gap_eV": 2.82, "gap_is_direct": true, "least_direct_gap_eV": 2.82, "density_g_per_cm3": 3.66, "volume_Å3_per_atom": 12.77, "magnetic_order": "none", "formation_energy_with_spin_orbit_eV_per_atom": -0.244, "band_gap_with_spin_orbit_eV": 2.75, "least_direct_gap_with_spin_orbit_eV": 2.75, "dimensions_of_bonding": 2, "is_polar": true, "nearest_neighbours_Å": {"N–H": 1.02, "Zn–N": 2.08, "Zn–Te": 2.6}, "neighbours": {"Zn": "1 N at 2.08 Å and 3 Te (1 at 2.60, 1 at 2.61 and 1 at 2.62 Å) [ZnNTe₃ tetrahedron, angles 101 to 116°]", "N1": "2 H at 1.02 and 1.03 Å (107° apart), 1 N at 1.45 Å and 1 Zn at 2.08 Å (N–N–Zn 113°)", "N2": "2 H at 1.02 Å (106° apart) and 1 N at 1.45 Å", "H1": "1 N at 1.03 Å, facing 1 N at 2.24 Å (N–H···N 163°)", "H2 and H3": "1 N at 1.02 Å", "H4": "1 N at 1.02 Å, facing 1 N at 2.87 Å (N–H···N 141°, beyond van der Waals contact)", "Te": "3 Zn (1 at 2.60, 1 at 2.61 and 1 at 2.62 Å)"}, "lowest_mixture_of_other_formulas": [{"formula": "NH3", "space_group": "P2_13", "share_of_atoms": 0.667, "formation_energy_eV_per_atom": -0.365, "structure_is_from": "the Materials Project"}, {"formula": "ZnTe", "space_group": "F-43m", "share_of_atoms": 0.25, "formation_energy_eV_per_atom": -0.534, "structure_is_from": "the Materials Project"}, {"formula": "N2", "space_group": "P4_2/mnm", "share_of_atoms": 0.083, "formation_energy_eV_per_atom": -0.047, "structure_is_from": "the Materials Project"}], "energy_above_that_mixture_meV_per_atom": 134}, "measured": ["Measured at an unlisted temperature: a = 4.222 Å, b = 6.906 Å, c = 7.303 Å and β = 98.93° (Huang et al., Journal of the American Chemical Society, 2003; COD 4113794). The relaxed volume is 2.9% smaller. In the measured cell, the relaxed fractional coordinates put every atom but H within 0.03 Å of its measured place, and every H within 0.24 Å. A measured place of H is often rough, above all where it was found with X-rays, which hardly see H and put it too near the atom that it is bonded to.", "Measured: volume 13.15 Å³/atom (293 K, diffraction)."], "structure": {"cell": {"a": 4.188, "b": 6.849, "c": 7.224, "beta": 99.5}, "sites": [["Zn", "2a", 0.2317, 0, 0.4484], ["N", "2a", 0.165, 0.8788, 0.1809], ["N", "2a", 0.3928, 0.9531, 0.0681], ["H", "2a", 0.0718, 0.3983, 0.8819], ["H", "2a", 0.203, 0.7319, 0.1967], ["H", "2a", 0.2943, 0.9363, 0.9297], ["H", "2a", 0.4053, 0.1002, 0.0921], ["Te", "2a", 0.2148, 0.3742, 0.3699]], "relaxed_in": "r²SCAN+rVV10", "before_relaxation": {"source": "a measured one from the Crystallography Open Database", "space_group": "P2_1", "cell": {"a": 4.222, "b": 6.906, "c": 7.303, "beta": 98.93}, "sites": [["Zn", "2a", 0.2332, 0, 0.4495], ["N", "2a", 0.169, 0.8805, 0.1832], ["N", "2a", 0.394, 0.9485, 0.0677], ["H", "2a", 0.0315, 0.4073, 0.8731], ["H", "2a", 0.1858, 0.7506, 0.1932], ["H", "2a", 0.2468, 0.926, 0.9419], ["H", "2a", 0.398, 0.0849, 0.0814], ["Te", "2a", 0.217, 0.3729, 0.3726]]}}, "notes_on_the_results": {"notes": ["DFT reaches this structure both by itself and after a learned potential has taken the relaxation's first steps. No distortion of lower symmetry was looked for, except any that an order of spins or orbitals brings, so the crystal may be unstable against one.", "In a separate calculation of its elastic constants at 0 K, a strain lowered the structure's energy, so it came out mechanically unstable. These values are for it undistorted.", "Through its 1 N and 3 Te, Zn shares corners with 6 Zn (Zn–Te–Zn 102 to 107°).", "The strongest bonds, judged by their lengths, form layers, and the shortest contact between those is H–H at 2.64 Å. Between atoms other than H it is N–N at 3.71 Å.", "The formation energy is relative to hcp Zn, N₂ molecules, H₂ molecules and trigonal Te.", "No moments survive from a start with parallel spins.", "The band gap is direct, at Γ."]}, "run_times": {"relaxation_and_ground_state": ["r²SCAN+rVV10 single point, 2 runs (16 atoms): 25 s (54 k-points, spin-polarised) and 29 s (36 k-points) on 4 vCPUs.", "r²SCAN+rVV10 single point (16 atoms, 54 k-points, spin-polarised): 9 s on 16 vCPUs (AMD EPYC).", "r²SCAN+rVV10 relaxation, 2 runs (16 atoms): 20 s (200 k-points, 2 steps) and 39 s (54 k-points, 9 steps) on 4 vCPUs.", "r²SCAN+rVV10 relaxation, 2 runs (16 atoms, 36 k-points): 9 s (6 steps) and 10 s (5 steps) on 16 vCPUs (AMD EPYC).", "r²SCAN+rVV10 single point with band energies, 2 runs (16 atoms, 54 k-points): 18 s (bands at 24 k-points) and 19 s (bands at 120 k-points) on 4 vCPUs.", "r²SCAN+rVV10+SOC single point with band energies (16 atoms, 36 k-points, bands at 10 k-points): 11 s on 16 vCPUs (AMD EPYC).", "Together these used 20 vCPU-minutes."]}}